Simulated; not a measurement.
{"subject": "A step of wet etching: the Si–C bond of Si(OSiH₃)₂(OH)–CH₃, attacked in water by H₃O⁺ (hydrolysis), with 3 further water molecules", "context": "The cluster is a free molecule that stands for one site of a low-k organosilicate, with no lattice to hold it. The etchant is met in acid baths. Clusters and etchants are crossed systematically, so this needn't be a workable etch, and one step's rate isn't a film's etch rate.", "cluster_smiles": "O[Si:1](O[SiH3])(O[SiH3])[CH3:2]", "etchant_smiles": "[OH3+:3]", "numbered_atoms": "1 is the centre, 2 leaves it, and 3 or an atom like it attacks. Protons on N, O, S and halogens are free to move, so the names are of the starting forms.", "total_charge": 1, "method": {"search": "A learned potential (OrbMol-v2), with a correction for the solvent that we fitted to DFT, searched at random for the complexes, intermediates and saddles, with protons passing directly or by way of the other molecules. It kept only paths on which the named etchant breaks the named bond, though a water may bind the centre too, and which leave the cluster's other bonds whole. So an attack by another of the molecules, on another bond or on a capping group may be faster. Most of that search ran on a quicker network that we taught to copy the potential, which then refined the lowest. All structures are closed shells, so no path by way of radicals, or of the solid's own electrons and holes, was searched.", "structures_and_vibrations": "B3LYP-D4 in PySCF, in a C-PCM continuum of water with SMD's radii (but at least 2 Å for metals), then converged the lowest candidates, followed each saddle downhill to both its ends by relaxations in short steps, and gave the vibrations, by differences of its forces. Its basis is def2-SVP on H to F, and def2-TZVP on heavier atoms without the main groups' f functions, with diffuse functions on N, chalcogens and halogens. Every structure, vibration and energy here is from DFT or beyond. ", "energies": "Final energies are single points by PySCF, in the def2-TZVPD basis with density fitting, in SMD's continuum of water at 25 °C, with SMD18's radii for Br and I and at least 2 Å for each metal. Elements past Kr have def2's scalar-relativistic core potentials, and there is no other relativity, no spin–orbit coupling and no counterpoise correction. The second continuum is C-PCM, with 1.2 times the van der Waals radii (1.32 Å for H, and at least 2.4 Å for metals) and no surface tensions. The values in a vacuum are on the same structures. There most ions with two or more negative charges don't bind their last electrons, which only the basis holds in. CCSD(T) is a composite estimate of its basis limit in a vacuum, with ωB97M-V's solvation energy added: Hartree–Fock in quadruple zeta, MP2's correlation extrapolated from triple and quadruple zeta (both by PySCF), and Psi4's DLPNO-CCSD(T) less its local MP2 in triple zeta, with its normal cut-offs, but for a tight one on pairs and looser ones on triples. The bases are jun-cc-pV(n+d)Z for H, B to F and Al to Cl, cc-pwCVnZ for the d block, and aug-cc-pwCVnZ less its highest diffuse shell for the heavier p block, with core potentials from Cu on. The d block's outer cores and the heavier p block's d shells are correlated, and other cores are frozen. On 14 small reactions of ours, the local approximation was 0.014 eV (0.6% of their mean size) from canonical CCSD(T) on average, and at most 0.04 eV (3%), and bound every complex a little too weakly.", "charges_and_bond_orders": "Charges, Wiberg's bond orders (both in intrinsic atomic orbitals) and frontier levels are ωB97M-V's in SMD. Atoms are numbered by their lines in that point's own structure, and angles are in degrees.", "free_energies": "A free energy adds to each method's energy the zero-point and thermal terms of a rigid rotor and harmonic oscillator, with Grimme's free-rotor entropy for soft modes, at 1 mol/L. Each state is the lowest arrangement that was found for it, with no symmetry number or entropy of conformers, so values are for one bond. Changes of conformer and of hydrogen bonds, the moves of protons away from an intermediate's centre or within the reactants' and products' complexes, and a metal's uptake of water are all taken to be fast.", "barriers_and_rates": "The barrier is the largest rise in free energy along the path, from the separate reactants, their complex, or any intermediate that is reached before that rise's top. B3LYP-D4, with estimated thermal terms, judges which minima off the path are so reached. But where such a minimum seemed deep enough to raise the barrier, and its way in lay within about 30 kJ/mol of that top, ωB97M-V at 25 °C settles it for all methods. Every method's barrier is along the path that is lowest by ωB97M-V, which needn't be its own lowest. Rates are Eyring's, with no tunnelling or recrossing. The continuum is that of pure water at 25 °C at every temperature, which is a rough stand-in for a hot or concentrated bath, and its own entropy is counted in the energy. Bringing molecules together costs a gas's entropy here, so a barrier from the separate reactants probably grows too fast with temperature, by roughly 15 kJ/mol in 100 K, and these rates give no reliable activation energy."}, "known_errors": "These calculations missed their check against measurements, in every method. On 31 measured rates of molecules in water, ωB97M-V's barriers are 13 kJ/mol (17%) off on average, which is over a hundredfold in rate. It orders 49 of 53 clearly different pairs of molecules' rates rightly, but its differences are about as far off as the measured ones are large. Against 19 etch rates of Si, Ge and their compounds, each taken as one site's barrier, it's 27 kJ/mol (30%) off, and orders only 16 of 21 clear pairs rightly, so it doesn't predict selectivities. Its 22 activation energies are 30 kJ/mol (51%) too low on average. No molecule tested an oxidation, fluoride's attack on Si, or any bond of Si or Ge but Si–O, and nothing tested HfO₂, ZrO₂, a low-k film or any III–V compound but AlN. H₃O⁺ has to stay beside the bond, and one of its own few waters attacks, so its barrier is probably higher than in a bath. Water's own path also runs in such a bath, so a barrier above water's doesn't mean that this etchant slows the step. In our own tests, three new searches in place of the one, with an earlier and less thorough way of following them up, moved 102 barriers by 4 kJ/mol (6%) on average, 13 of them by over 10, and by at most 26. Converging and vibrating the structures again in a triple-zeta basis on every atom moved 21 smaller cases' barriers by 1.2 kJ/mol (1.4%) on average, and by at most 4. The forces leave out the grid's response. Adding it, on a finer grid, moved 34 structures' free energies by 0.3 kJ/mol on average (0.4% of a typical barrier), and by at most 3.", "separate_reactants": {"about": "The zero of every level is the cluster alone at 1 mol/L, and the etchant together with its waters at 1 mol/L, each in the continuum.", "cluster": {"centre": "Si2", "centre's_charge": 1.85, "centre's_neighbours": [{"atoms": "Si2–C1", "group": "CH₃, which leaves", "length_ang": 1.836, "bond_order": 0.81, "charge": -0.94}, {"atoms": "Si2–O3", "group": "OH", "length_ang": 1.646, "bond_order": 0.76, "charge": -0.91, "hydrogen_bonds_accepted": 0, "angle_from_the_leaving_atom": 108}, {"atoms": "Si2–O4", "group": "O(Si)", "length_ang": 1.638, "bond_order": 0.72, "charge": -1.02, "hydrogen_bonds_accepted": 0, "angle_from_the_leaving_atom": 112}, {"atoms": "Si2–O6", "group": "O(Si)", "length_ang": 1.639, "bond_order": 0.72, "charge": -1.02, "hydrogen_bonds_accepted": 0, "angle_from_the_leaving_atom": 110}], "highest_filled_eV": -10.955, "lowest_empty_eV": 0.766, "imaginary_modes_counted_as_real_per_cm": ["15i"]}, "etchant_with_its_waters": {"molecules": "H₃O⁺ + 3 H₂O", "highest_filled_eV": -12.24, "imaginary_modes_counted_as_real_per_cm": ["30i"]}}, "mechanism": "dissociative: the bond breaks before the new group binds", "lowest_path_found": [{"point": "the reactants' complex", "molecules": "Si₃CH₁₀O₃ + H₃O⁺ + 3 H₂O", "free_energy_at_25_C_kJ_per_mol": {"ωB97M-V": 38.0, "PBE0-D3(BJ)": 32.5, "r²SCAN-D4": 32.7, "LC-ωPBE-D3(BJ)": 38.6}, "energy_without_thermal_terms_by_ωB97M-V_kJ_per_mol": -37.1, "centre": "Si2", "centre's_charge": 1.83, "centre's_neighbours": [{"atoms": "Si2–C7", "group": "CH₃, which leaves", "length_ang": 1.837, "bond_order": 0.82, "charge": -0.94}, {"atoms": "Si2–O1", "group": "OH", "length_ang": 1.63, "bond_order": 0.8, "charge": -0.91, "hydrogen_bonds_accepted": 0, "angle_from_the_leaving_atom": 111}, {"atoms": "Si2–O3", "group": "O(Si)", "length_ang": 1.655, "bond_order": 0.69, "charge": -1.0, "hydrogen_bonds_accepted": 1, "angle_from_the_leaving_atom": 112}, {"atoms": "Si2–O5", "group": "O(Si)", "length_ang": 1.652, "bond_order": 0.69, "charge": -1.0, "hydrogen_bonds_accepted": 1, "angle_from_the_leaving_atom": 111}]}, {"point": "saddle 1", "what": "Between the two ends of its descents, Si2–C7 breaks, H12 moves from O1 to O8, H22 moves from O9 to C7 and H25 moves from O10 to O9.", "unstable_mode_per_cm": "508i", "that_mode_mostly_changes": ["O9–H22", "C7–H22"], "free_energy_at_25_C_kJ_per_mol": {"ωB97M-V": 193.6, "PBE0-D3(BJ)": 185.7, "r²SCAN-D4": 177.8, "LC-ωPBE-D3(BJ)": 194.2, "ωB97M-V in C-PCM": 193.2}, "energy_without_thermal_terms_by_ωB97M-V_kJ_per_mol": 133.9, "centre": "Si2", "centre's_charge": 1.93, "centre's_neighbours": [{"atoms": "Si2–C7", "group": "CH₄, which leaves", "length_ang": 1.98, "bond_order": 0.46, "charge": -0.92}, {"atoms": "Si2–O1", "group": "OH", "length_ang": 1.6, "bond_order": 0.86, "charge": -0.92, "hydrogen_bonds_accepted": 0, "angle_from_the_leaving_atom": 111}, {"atoms": "Si2–O3", "group": "O(Si)", "length_ang": 1.604, "bond_order": 0.77, "charge": -1.01, "hydrogen_bonds_accepted": 0, "angle_from_the_leaving_atom": 107}, {"atoms": "Si2–O5", "group": "O(Si)", "length_ang": 1.602, "bond_order": 0.78, "charge": -1.0, "hydrogen_bonds_accepted": 0, "angle_from_the_leaving_atom": 101}], "other_changing_bonds": [{"atoms": "C7–H22", "length_ang": 1.243, "bond_order": 0.56}, {"atoms": "O9–H22", "length_ang": 1.503, "bond_order": 0.2}]}, {"point": "intermediate 1", "what": "an intermediate with the bond broken and nothing in its place", "molecules": "Si₃H₆O₃ + CH₄ + H₃O⁺ + 3 H₂O", "free_energy_at_25_C_kJ_per_mol": {"ωB97M-V": 177.3, "PBE0-D3(BJ)": 175.6, "r²SCAN-D4": 169.5, "LC-ωPBE-D3(BJ)": 185.0, "ωB97M-V in C-PCM": 175.6}, "energy_without_thermal_terms_by_ωB97M-V_kJ_per_mol": 121.4, "centre": "Si2", "centre's_charge": 1.95, "centre's_neighbours": [{"atoms": "Si2–C7", "group": "CH₄, which leaves", "length_ang": 2.941, "bond_order": 0.04, "charge": -0.68}, {"atoms": "Si2–O1", "group": "O", "length_ang": 1.537, "bond_order": 1.2, "charge": -0.99, "hydrogen_bonds_accepted": 2, "angle_from_the_leaving_atom": 96}, {"atoms": "Si2–O3", "group": "O(Si)", "length_ang": 1.57, "bond_order": 0.85, "charge": -0.99, "hydrogen_bonds_accepted": 0, "angle_from_the_leaving_atom": 88}, {"atoms": "Si2–O5", "group": "O(Si)", "length_ang": 1.578, "bond_order": 0.85, "charge": -0.98, "hydrogen_bonds_accepted": 0, "angle_from_the_leaving_atom": 92}], "imaginary_modes_counted_as_real_per_cm": ["15i"]}, {"point": "saddle 2", "what": "Between the two ends of its descents, Si2–C7 forms and H12 moves from O9 to O1.", "unstable_mode_per_cm": "306i", "that_mode_mostly_changes": ["O9–H12", "O1–H12"], "free_energy_at_25_C_kJ_per_mol": {"ωB97M-V": 182.9, "PBE0-D3(BJ)": 181.1, "r²SCAN-D4": 170.9, "LC-ωPBE-D3(BJ)": 190.2, "ωB97M-V in C-PCM": 178.0}, "energy_without_thermal_terms_by_ωB97M-V_kJ_per_mol": 132.1, "note": "By ωB97M-V, with the thermal terms, it lies under a neighbouring minimum, and so is no barrier from that side.", "centre": "Si2", "centre's_charge": 1.98, "centre's_neighbours": [{"atoms": "Si2–C7", "group": "CH₄, which leaves", "length_ang": 2.562, "bond_order": 0.12, "charge": -0.65}, {"atoms": "Si2–O1", "group": "OH", "length_ang": 1.565, "bond_order": 0.99, "charge": -0.92, "hydrogen_bonds_accepted": 1, "angle_from_the_leaving_atom": 108}, {"atoms": "Si2–O3", "group": "O(Si)", "length_ang": 1.571, "bond_order": 0.86, "charge": -0.99, "hydrogen_bonds_accepted": 0, "angle_from_the_leaving_atom": 95}, {"atoms": "Si2–O5", "group": "O(Si)", "length_ang": 1.571, "bond_order": 0.87, "charge": -0.98, "hydrogen_bonds_accepted": 0, "angle_from_the_leaving_atom": 89}], "other_changing_bonds": [{"atoms": "O1–H12", "length_ang": 1.146, "bond_order": 0.47}, {"atoms": "O9–H12", "length_ang": 1.277, "bond_order": 0.35}]}, {"point": "intermediate 2", "what": "an intermediate with the bond whole", "molecules": "Si₃CH₁₁O₃⁺ + 4 H₂O", "free_energy_at_25_C_kJ_per_mol": {"ωB97M-V": 184.1, "PBE0-D3(BJ)": 185.2, "r²SCAN-D4": 177.2, "LC-ωPBE-D3(BJ)": 192.8, "ωB97M-V in C-PCM": 175.5}, "energy_without_thermal_terms_by_ωB97M-V_kJ_per_mol": 124.8, "centre": "Si2", "centre's_charge": 1.99, "centre's_neighbours": [{"atoms": "Si2–C7", "group": "CH₄, which leaves", "length_ang": 2.371, "bond_order": 0.17, "charge": -0.72}, {"atoms": "Si2–O1", "group": "OH", "length_ang": 1.572, "bond_order": 0.95, "charge": -0.89, "hydrogen_bonds_accepted": 0, "angle_from_the_leaving_atom": 105}, {"atoms": "Si2–O3", "group": "O(Si)", "length_ang": 1.577, "bond_order": 0.84, "charge": -0.99, "hydrogen_bonds_accepted": 0, "angle_from_the_leaving_atom": 101}, {"atoms": "Si2–O5", "group": "O(Si)", "length_ang": 1.571, "bond_order": 0.85, "charge": -0.98, "hydrogen_bonds_accepted": 0, "angle_from_the_leaving_atom": 93}]}, {"point": "held point 1", "what": "No lower saddle was found for this part, in which Si2–O9 forms, Si2–C7 breaks and H23 moves from O9 to O11. In its place this is the structure relaxed with Si2–O9 held apart, from which DFT falls to the bonded side when it's let go.", "force_left_on_that_bond_eV_per_ang": 0.12, "free_energy_at_25_C_kJ_per_mol": {"ωB97M-V": 182.4, "PBE0-D3(BJ)": 181.7, "r²SCAN-D4": 173.5, "LC-ωPBE-D3(BJ)": 189.7, "ωB97M-V in C-PCM": 177.5}, "energy_without_thermal_terms_by_ωB97M-V_kJ_per_mol": 127.1, "note": "By ωB97M-V, with the thermal terms, it lies under a neighbouring minimum, and so is no barrier from that side.", "centre": "Si2", "centre's_charge": 1.98, "centre's_neighbours": [{"atoms": "Si2–C7", "group": "CH₄, which leaves", "length_ang": 2.522, "bond_order": 0.13, "charge": -0.65}, {"atoms": "Si2–O1", "group": "OH", "length_ang": 1.571, "bond_order": 0.95, "charge": -0.9, "hydrogen_bonds_accepted": 1, "angle_from_the_leaving_atom": 107}, {"atoms": "Si2–O3", "group": "O(Si)", "length_ang": 1.568, "bond_order": 0.86, "charge": -0.98, "hydrogen_bonds_accepted": 0, "angle_from_the_leaving_atom": 90}, {"atoms": "Si2–O5", "group": "O(Si)", "length_ang": 1.569, "bond_order": 0.86, "charge": -0.98, "hydrogen_bonds_accepted": 0, "angle_from_the_leaving_atom": 95}, {"atoms": "Si2–O9", "group": "OH₂", "length_ang": 3.366, "bond_order": 0, "charge": -0.78, "hydrogen_bonds_accepted": 1, "angle_from_the_leaving_atom": 170}]}, {"point": "the products' complex", "molecules": "Si₃H₈O₄ + CH₄ + H₃O⁺ + 2 H₂O", "energy_without_thermal_terms_by_ωB97M-V_kJ_per_mol": -105.3, "centre": "Si2", "centre's_charge": 1.96, "centre's_neighbours": [{"atoms": "Si2–C7", "group": "CH₄, which leaves", "length_ang": 3.769, "bond_order": 0, "charge": -0.67}, {"atoms": "Si2–O1", "group": "OH", "length_ang": 1.638, "bond_order": 0.73, "charge": -0.87, "hydrogen_bonds_accepted": 1}, {"atoms": "Si2–O3", "group": "O(Si)", "length_ang": 1.608, "bond_order": 0.74, "charge": -1.01, "hydrogen_bonds_accepted": 0}, {"atoms": "Si2–O5", "group": "O(Si)", "length_ang": 1.612, "bond_order": 0.75, "charge": -1.01, "hydrogen_bonds_accepted": 0}, {"atoms": "Si2–O10", "group": "OH", "length_ang": 1.642, "bond_order": 0.72, "charge": -0.87, "hydrogen_bonds_accepted": 1}], "imaginary_modes_counted_as_real_per_cm": ["14i"]}], "barrier": {"range_over_the_methods_kJ_per_mol": 16.4, "that_range_as_percent_of_ωB97M-V's_barrier": 8, "by_ωB97M-V_it_runs": "from the separate reactants to saddle 1", "its_parts_by_ωB97M-V_kJ_per_mol": {"energy_in_a_vacuum": 102.1, "the_continuum": 31.9, "zero_point_energy": 1.0, "thermal_enthalpy": -3.5, "minus_T_times_entropy": 62.2}, "the_same_rise_by_the_structures'_B3LYP-D4_kJ_per_mol": 190.6}, "rates": [{"celsius": 25, "barrier_by_ωB97M-V_kJ_per_mol": 193.6, "log10_of_the_rate_per_second_with_1_mol_per_L_of_etchant": {"ωB97M-V": -21.1, "PBE0-D3(BJ)": -19.7, "r²SCAN-D4": -18.3, "LC-ωPBE-D3(BJ)": -21.2, "ωB97M-V in C-PCM": -21.1}, "log10_of_the_dilute_rate_constant_from_the_separate_reactants_by_ωB97M-V_L_per_mol_s": -21.1}, {"celsius": 80, "barrier_by_ωB97M-V_kJ_per_mol": 204.7, "log10_of_the_rate_per_second_with_1_mol_per_L_of_etchant": {"ωB97M-V": -17.4, "PBE0-D3(BJ)": -16.2, "r²SCAN-D4": -15.1, "LC-ωPBE-D3(BJ)": -17.5, "ωB97M-V in C-PCM": -17.3}}, {"celsius": 160, "barrier_by_ωB97M-V_kJ_per_mol": 220.5, "log10_of_the_rate_per_second_with_1_mol_per_L_of_etchant": {"ωB97M-V": -13.6, "PBE0-D3(BJ)": -12.7, "r²SCAN-D4": -11.7, "LC-ωPBE-D3(BJ)": -13.7, "ωB97M-V in C-PCM": -13.6}}], "another_path": {"mechanism": "direct: no adduct of the new group was found to lie on the path", "points": ["the reactants' complex", {"point": "saddle 3", "what": "Between the two ends of its descents, H22 moves from O9 to C7, H24 moves from O11 to O8 and H25 moves from O8 to O9.", "unstable_mode_per_cm": "622i", "that_mode_mostly_changes": ["O9–H22", "C7–H22"], "free_energy_at_25_C_kJ_per_mol": {"ωB97M-V": 194.7, "PBE0-D3(BJ)": 185.9, "r²SCAN-D4": 178.6, "LC-ωPBE-D3(BJ)": 194.7, "ωB97M-V in C-PCM": 195.7}, "energy_without_thermal_terms_by_ωB97M-V_kJ_per_mol": 134.4, "centre": "Si2", "centre's_charge": 1.93, "centre's_neighbours": [{"atoms": "Si2–C7", "group": "CH₄, which leaves", "length_ang": 1.964, "bond_order": 0.48, "charge": -0.93}, {"atoms": "Si2–O1", "group": "OH", "length_ang": 1.606, "bond_order": 0.84, "charge": -0.91, "hydrogen_bonds_accepted": 0, "angle_from_the_leaving_atom": 111}, {"atoms": "Si2–O3", "group": "O(Si)", "length_ang": 1.604, "bond_order": 0.77, "charge": -1.01, "hydrogen_bonds_accepted": 0, "angle_from_the_leaving_atom": 107}, {"atoms": "Si2–O5", "group": "O(Si)", "length_ang": 1.601, "bond_order": 0.78, "charge": -1.0, "hydrogen_bonds_accepted": 0, "angle_from_the_leaving_atom": 102}], "other_changing_bonds": [{"atoms": "C7–H22", "length_ang": 1.259, "bond_order": 0.53}, {"atoms": "O9–H22", "length_ang": 1.477, "bond_order": 0.22}], "other_imaginary_modes_counted_as_real_per_cm": ["8i"]}, "intermediate 2", "held point 1", "the products' complex"], "barrier_at_25_C_kJ_per_mol": {"ωB97M-V": 194.7, "PBE0-D3(BJ)": 185.9, "r²SCAN-D4": 178.6, "LC-ωPBE-D3(BJ)": 194.7, "ωB97M-V in C-PCM": 195.7}}, "net_reaction": {"about": "That bond's reaction with the neutral reagent, between separate molecules in the continuum with no explicit water, each at 1 mol/L but for water, which is pure. Against eight measured equilibria, ωB97M-V's net reactions are 28 kJ/mol (109%) too favourable for the four in which HF replaces a borate's OH, and 6 (47%) off on average for the rest.", "smiles": "C[Si](O)(O[SiH3])O[SiH3] + O >> C + O[Si](O)(O[SiH3])O[SiH3]", "free_energy_at_25_C_kJ_per_mol": {"ωB97M-V": -96.2, "PBE0-D3(BJ)": -90.3, "r²SCAN-D4": -100.6, "LC-ωPBE-D3(BJ)": -90.8, "CCSD(T)": -98.0, "ωB97M-V in C-PCM": -104.9}, "energy_without_thermal_terms_by_ωB97M-V_kJ_per_mol": -86.4}, "other_saddles_or_held_points": {"about": "These are the structures' own B3LYP-D4 energies, with no thermal terms, above the reactants' complex. None is on the paths above.", "list": [{"between": ["the reactants' complex", "an adduct"], "is_a_saddle": true, "energy_kJ_per_mol": 114.7, "changing_bonds_ang": ["O–H 1.04", "Si–O 2.04", "Si–O 2.37", "O–H 1.48"]}, {"between": ["the products' complex", "intermediate 1"], "is_a_saddle": false, "energy_kJ_per_mol": 158.4, "changing_bonds_ang": ["Si–O 3.77"]}, {"between": ["the reactants' complex", "the products' complex"], "is_a_saddle": true, "energy_kJ_per_mol": 178.5, "changing_bonds_ang": ["Si–C 1.97", "C–H 1.25", "O–H 1.49"]}]}, "starts_in_the_search": 8367, "series": ["Si–CH₃, with OH or OSiH₃ on the centre, in which what changes is the number of OSiH₃ groups on the centre", "Si(OSiH₃)₂(OH)–CH₃ with each etchant"], "structures_ang": {"the separate cluster": ["C -2.370 0.268 -0.592", "Si -0.568 0.614 -0.525", "O -0.275 1.961 -1.425", "O 0.326 -0.616 -1.134", "Si 1.053 -2.071 -0.889", "O -0.092 0.852 1.025", "Si 1.154 0.907 2.098", "H -2.609 -0.626 0.006", "H -2.947 1.116 -0.190", "H -2.694 0.088 -1.629", "H 0.640 2.259 -1.546", "H 2.512 -1.926 -1.109", "H 0.805 -2.539 0.496", "H 0.502 -3.053 -1.853", "H 1.724 2.275 2.136", "H 0.633 0.546 3.437", "H 2.209 -0.055 1.694"], "the reactants' complex": ["O -1.541 -1.026 -0.792", "Si -0.089 -1.339 -0.122", "O 0.025 -0.561 1.335", "Si -0.595 -0.658 2.873", "O 1.085 -0.660 -1.063", "Si 2.745 -0.614 -1.156", "C 0.172 -3.150 0.048", "O -2.791 1.293 0.023", "O -0.074 1.263 -2.816", "O 1.176 2.004 0.853", "O -0.694 2.654 -0.766", "H -2.024 -0.203 -0.542", "H -2.053 -0.397 2.837", "H -0.338 -2.006 3.432", "H 0.089 0.377 3.679", "H 3.321 -0.574 0.208", "H 3.108 0.606 -1.910", "H 3.229 -1.818 -1.870", "H 0.070 -3.648 -0.930", "H 1.179 -3.363 0.440", "H -0.567 -3.590 0.736", "H 0.897 1.106 1.128", "H -2.971 1.285 0.978", "H -3.631 1.535 -0.399", "H 0.623 1.646 -3.372", "H 0.343 0.503 -2.358", "H 0.054 2.451 -0.088", "H 1.221 2.525 1.671", "H -0.438 2.157 -1.634", "H -1.530 2.201 -0.425"], "saddle 1": ["O -0.538 -0.098 -2.092", "Si 0.220 -0.925 -0.951", "O -0.281 -0.618 0.541", "Si -0.743 -1.107 2.054", "O 0.181 -2.486 -1.309", "Si 0.441 -4.100 -1.052", "C 2.166 -0.565 -1.003", "O -1.173 2.385 -1.615", "O 1.276 1.918 -0.272", "O -0.081 2.251 1.979", "O -2.589 2.255 0.781", "H -0.833 0.858 -1.938", "H -0.998 -2.567 2.015", "H 0.343 -0.810 3.011", "H -1.979 -0.382 2.419", "H -0.861 -4.743 -0.771", "H 1.356 -4.266 0.101", "H 1.046 -4.668 -2.276", "H 2.240 -0.912 -2.047", "H 2.456 -1.321 -0.260", "H 3.011 0.157 -0.969", "H 1.666 0.517 -0.650", "H -1.757 2.371 -0.823", "H -0.287 2.577 -1.247", "H 0.834 2.040 0.623", "H 2.090 2.445 -0.252", "H 0.085 3.098 2.420", "H -1.004 2.312 1.637", "H -3.061 1.425 0.958", "H -3.225 2.958 0.988"], "intermediate 1": ["O 1.630 -0.155 -0.537", "Si 0.360 -0.319 -1.387", "O -0.628 0.865 -1.679", "Si -1.875 1.927 -1.986", "O 0.055 -1.655 -2.172", "Si -0.972 -2.586 -3.114", "C -1.406 -1.077 0.840", "O 2.347 -1.863 1.548", "O -0.374 2.874 1.169", "O 1.943 1.725 1.175", "O 2.269 0.256 3.232", "H 1.848 1.008 0.449", "H -2.531 1.500 -3.240", "H -1.287 3.274 -2.125", "H -2.811 1.856 -0.846", "H -0.181 -3.059 -4.267", "H -1.431 -3.710 -2.273", "H -2.105 -1.739 -3.543", "H -2.160 -1.028 0.042", "H -1.864 -1.518 1.737", "H -0.571 -1.738 0.553", "H 1.042 2.200 1.224", "H 2.108 -1.337 0.752", "H 1.613 -2.487 1.661", "H -1.059 2.250 1.458", "H 2.089 1.206 2.057", "H -0.460 3.635 1.766", "H -1.044 -0.070 1.093", "H 3.124 0.370 3.676", "H 2.332 -0.605 2.738"], "saddle 2": ["O -0.947 0.769 1.230", "Si 0.577 0.821 0.880", "O 1.519 -0.394 1.207", "Si 1.994 -1.980 1.446", "O 1.245 2.239 0.783", "Si 2.513 3.313 0.575", "C 0.799 0.578 -1.661", "O -0.887 -2.416 -0.324", "O -2.047 -1.327 1.732", "O -2.847 1.247 -0.872", "O -2.263 -1.072 -2.240", "H -1.474 -0.206 1.517", "H 0.920 -2.696 2.162", "H 3.222 -1.915 2.265", "H 2.270 -2.576 0.125", "H 2.200 4.124 -0.618", "H 2.576 4.143 1.795", "H 3.754 2.533 0.386", "H 0.696 1.594 -2.057", "H 1.809 0.398 -1.274", "H 0.579 -0.187 -2.417", "H -0.924 -3.372 -0.479", "H -1.390 -1.999 -1.072", "H -0.040 0.405 -0.940", "H -1.647 -1.900 1.001", "H -1.741 -1.697 2.577", "H -2.238 1.229 -0.108", "H -2.613 2.052 -1.359", "H -2.502 -0.225 -1.789", "H -3.111 -1.482 -2.471"], "intermediate 2": ["O -1.256 -0.065 -1.627", "Si -0.371 -0.996 -0.720", "O 0.917 -0.402 -0.032", "Si 2.370 -0.590 0.780", "O -0.326 -2.502 -1.164", "Si -0.094 -4.153 -1.209", "C -1.736 -1.467 1.160", "O -1.121 2.457 -1.474", "O -1.287 1.807 1.238", "O 1.346 2.552 1.479", "O 1.480 2.967 -1.215", "H -1.221 0.968 -1.600", "H 2.115 -0.412 2.222", "H 2.859 -1.958 0.501", "H 3.302 0.422 0.250", "H 1.357 -4.412 -1.112", "H -0.642 -4.630 -2.494", "H -0.820 -4.738 -0.062", "H -0.935 -2.132 1.506", "H -2.410 -1.934 0.430", "H -2.343 -1.185 2.037", "H -1.404 -0.426 0.907", "H -1.561 2.978 -2.163", "H -0.151 2.708 -1.479", "H -1.460 2.201 0.358", "H -1.966 2.171 1.825", "H 1.423 3.374 1.985", "H 0.388 2.314 1.514", "H 1.531 2.822 -0.235", "H 2.018 2.260 -1.604"], "held point 1": ["O -0.836 0.713 1.049", "Si 0.474 0.672 0.183", "O 1.455 -0.541 0.343", "Si 2.588 -1.698 -0.068", "O 0.477 1.463 -1.172", "Si -0.118 2.445 -2.387", "C 2.159 2.182 1.298", "O -1.379 -1.102 2.621", "O -1.331 -1.661 -1.438", "O -1.168 -3.097 0.881", "O -3.140 0.292 -0.690", "H -1.081 -0.050 1.775", "H 3.815 -1.398 0.698", "H 2.019 -3.007 0.312", "H 2.826 -1.616 -1.524", "H 0.123 1.743 -3.662", "H 0.626 3.719 -2.321", "H -1.563 2.651 -2.150", "H 2.702 1.611 2.059", "H 1.066 2.009 1.479", "H 2.228 3.268 1.450", "H -2.299 -1.045 2.926", "H -2.060 -1.008 -1.310", "H -1.332 -1.910 2.026", "H 2.542 1.956 0.294", "H -1.524 -2.112 -2.273", "H -0.288 -3.504 0.919", "H -1.205 -2.637 0.004", "H -2.531 0.633 -0.008", "H -3.243 1.026 -1.315"], "the products' complex": ["O -2.028 -0.285 -1.007", "Si -0.667 -0.821 -0.270", "O 0.520 0.094 -0.851", "Si 1.719 1.223 -0.793", "O -0.390 -2.380 -0.572", "Si 0.477 -3.565 -1.330", "C 2.490 -1.838 1.521", "O -2.108 2.338 -1.784", "O -1.041 3.375 0.233", "O -0.895 -0.602 1.341", "O -1.543 1.918 2.209", "H -2.884 -0.695 -0.808", "H 1.385 2.312 -1.739", "H 1.836 1.760 0.582", "H 2.990 0.580 -1.195", "H 0.870 -4.573 -0.321", "H -0.383 -4.190 -2.362", "H 1.681 -2.976 -1.961", "H 1.674 -2.553 1.699", "H 2.719 -1.800 0.446", "H 3.384 -2.157 2.074", "H -1.552 2.442 -2.573", "H -1.340 0.984 1.960", "H -2.123 1.368 -1.594", "H -1.491 2.967 -0.630", "H -1.407 4.264 0.382", "H -1.277 2.773 1.067", "H -0.312 -1.054 1.972", "H -2.486 1.930 2.436", "H 2.184 -0.840 1.867"], "saddle 3": ["O -1.301 -0.191 -1.665", "Si -0.598 -1.066 -0.516", "O 0.806 -0.480 -0.009", "Si 2.440 -0.614 0.231", "O -0.507 -2.587 -1.008", "Si -0.039 -4.172 -0.924", "C -1.766 -1.214 1.057", "O -1.048 2.426 -1.372", "O -1.325 1.480 1.098", "O 1.325 2.378 1.621", "O 1.501 3.139 -1.014", "H -1.229 0.804 -1.663", "H 2.713 -0.569 1.683", "H 2.891 -1.908 -0.332", "H 3.109 0.506 -0.464", "H 0.712 -4.392 0.334", "H 0.820 -4.461 -2.093", "H -1.254 -5.015 -0.953", "H -1.116 -1.920 1.599", "H -2.597 -1.697 0.520", "H -2.301 -0.719 1.897", "H -1.529 0.021 0.991", "H -1.574 3.094 -1.837", "H -0.101 2.745 -1.353", "H -1.359 1.967 0.228", "H -2.054 1.827 1.639", "H 1.312 3.131 2.230", "H 0.400 2.056 1.594", "H 1.539 2.884 -0.058", "H 2.130 2.549 -1.458"]}, "run_times": ["search by a learned potential (OrbMol-v2) plus a model of solvation (30 atoms): 768 s on 32 vCPUs (Intel Xeon).", "convergence of saddles, with the descents to their ends, by B3LYP-D4 in C-PCM water, in PySCF, 12 runs (30 atoms): 91 to 1,471 s each on 8 vCPUs (AMD EPYC, Intel Xeon).", "relaxation of the lowest candidates by B3LYP-D4 in C-PCM water, in PySCF, 7 runs (17 to 30 atoms): 49 to 623 s each on 8 vCPUs (AMD EPYC, Intel Xeon).", "vibrations by B3LYP-D4 in C-PCM water, in PySCF, 8 runs (30 atoms): 474 to 708 s each on 32 vCPUs (AMD EPYC, Intel Xeon).", "def2-TZVPD single points in PySCF, in four functionals in SMD water, and in ωB97M-V also in C-PCM and a vacuum, 14 runs (3 to 30 atoms): 18 to 1,412 s each on 4 vCPUs (AMD EPYC).", "search by a learned potential (OrbMol-v2) plus a model of solvation, 4 runs (13 to 17 atoms): 116 to 310 s each on 16 vCPUs (AMD EPYC, Intel Xeon).", "vibrations by B3LYP-D4 in C-PCM water, in PySCF, 2 runs (15 to 17 atoms): 145 to 178 s each on 16 vCPUs (AMD EPYC).", "relaxation of the lowest candidates by B3LYP-D4 in C-PCM water, in PySCF, 4 runs (3 to 15 atoms): 17 to 315 s each on 4 vCPUs (AMD EPYC, Intel Xeon).", "vibrations by B3LYP-D4 in C-PCM water, in PySCF, 3 runs (3 to 13 atoms): 7 to 149 s each on 4 vCPUs (AMD EPYC, Intel Xeon).", "search by a learned potential (OrbMol-v2) plus a model of solvation, 2 runs (3 to 5 atoms): 10 to 12 s each on 4 vCPUs (AMD EPYC)."]}